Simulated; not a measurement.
{"guest": "B", "face": "NiSi(111)", "about": "B on the face and between the atoms under it. That bears on whether it gathers at the face of a growing film of NiSi, or is buried in it. The face was cut from the crystal with a = 5.16, b = 3.36, c = 5.60 Å, with Ni and Si outermost.", "coverage": "1 B atom in the cell, or 1.3 on each nm²", "method": "Plane-wave PAW DFT in VASP 6.6.1, with its usual datasets at 450 eV. rev-vdW-DF2 made the structures, from the proposals of the learned potential PET-MAD. RPBE, BEEF-vdW and r²SCAN+rVV10 are single points on those, with all lengths scaled to each one's own lattice. The face is an ideal one, in a small cell with no other defect, and energies are electronic unless they say otherwise. The slab is Ni36Si40, 10.7 Å thick with its lowest 26 atoms held, in a cell of 0.77 nm² by 24.3 Å. Its k-mesh is 2×3 shifted for structures and 4×5 shifted for energies, which are extrapolated from a Gaussian smearing of 0.2 eV, and have a dipole correction. The slab's runs have no spin, and each state was tested for a magnet from one start in rev-vdW-DF2. As the clean slab relaxed, an atom moved by 0.33 Å from the ideal cut. Against rev-vdW-DF2's, lengths are +1.0% in RPBE, +0.5% in BEEF-vdW, -0.8% in r²SCAN+rVV10. A depth is measured from the surface that a ball of radius 4 Å traces as it rolls over the film's nuclei. An atom is on the face where that is negative, shallow down to 2.15 Å, and deep from there to 4.3 Å.", "search": "PET-MAD relaxed 224 starts of the atom, on the face and under it, and found 24 minima that leave the other atoms on their sites. DFT relaxed the lowest few of each zone, and also started in up to three shallow holes where PET-MAD has no minimum. A zone's state is the lowest that ended there. Any structure in which whole planes of the film had slid was set aside, even if lower, since these values are for the unfaulted film. PET-MAD then tried 96 bands between near minima, and 48 pushes of the atom. A top is the highest saddle that DFT converged on the lowest route that was found between two states, and was followed down on both sides. A route may begin at any site on the face whose depth is less than −0.8 Å, since moves along the face are taken to be easier. A lower state or route may exist, and a hop this near the face needn't have the bulk's barrier.", "known_errors": ["Our check against measurements, mostly quoted ones, had only lone atoms in pure metals, with no halogen and only two on a lattice site. It added the interstitials' zero-point energies. For the deepest H's energy against the enthalpy of solution in the bulk, in 14 cases (H), rev-vdW-DF2 was off by a mean 0.11 eV (24% of their mean size), and by 21% in the changes between them, which met our mark. The first figure is 42% in RPBE, 52% in BEEF-vdW and 23% in r²SCAN+rVV10. For the face's state against the deepest, beside the enthalpy of segregation, in 15 cases (C, S, Si and H), rev-vdW-DF2 was off by a mean 0.29 eV (23% of their mean size), and by 56% in the changes between them, which missed our mark. The first figure is 25% in RPBE, 25% in BEEF-vdW and 30% in r²SCAN+rVV10. Those on a lattice site were off by 0.70 eV (50%) and 0.75 eV (79%), against measurements that we had marked beforehand as weak.", "For the barriers against measured ones, most of which are of diffusion in the bulk and were set beside the inner hop's, in 15 cases (C, H, N and O), rev-vdW-DF2 was off by a mean 0.24 eV (18% of their mean size), and by 34% in the changes between them, which missed our mark. The first figure is 17% in RPBE, 19% in BEEF-vdW and 19% in r²SCAN+rVV10.", "In random samples, the differences between a case's states and tops moved by a mean 0.01 eV (1% of their mean size) and at most 0.10 eV, in 174 cases, with two more k-points each way in rev-vdW-DF2. Lone atoms' formation energies then moved by a mean 0.01 eV (1% of their mean size) and at most 0.14 eV, in 171 cases. The Bader charges' grid wasn't tested.", "Our DFT code, a second code with its own datasets, differed on the energies between states and tops by a mean 0.02 eV (1% of their mean size) and at most 0.14 eV, in 122 cases, and in r²SCAN+rVV10 by a mean 0.02 eV (1% of their mean size) and at most 0.15 eV, in 122 cases. It didn't repeat the formation energies.", "On lattice sites, a larger slab moved those differences in rev-vdW-DF2 by a mean 0.11 eV (13% of their mean size) and at most 0.53 eV, in 18 cases, and the formation energies by a mean 0.09 eV (5% of their mean size) and at most 0.59 eV, in 20 cases.", "Between the atoms, a larger slab moved those differences in rev-vdW-DF2 by a mean 0.08 eV (4% of their mean size) and at most 0.37 eV, in 9 cases, and the formation energies by a mean 0.05 eV (4% of their mean size) and at most 0.20 eV, in 9 cases.", "With three times the starts, on the same potential, 1 of 119 states and 1 of 15 tops were new or over 0.05 eV lower."], "states": {"on the face": {"formation_energy_eV": {"from": "BH3 less 3/2 H2, in the gas", "rev-vdW-DF2": -1.02, "RPBE": -0.8, "BEEF-vdW": -0.87, "r²SCAN+rVV10": -1.09, "range": "0.29 eV, 31% of their mean size", "signs": "agree"}, "in_rev-vdW-DF2": {"depth_Å": -0.58, "height_over_the_clean_face's_outermost_atoms_Å": -0.14, "nearest_neighbours_Å": {"Si": [2.04, 2.09, 2.16], "Ni": [2.09, 2.31, 2.34]}, "bader_charge_e": -0.9, "largest_move_of_a_film_atom_Å": 0.3, "strain_energy_of_the_film_without_its_guests_on_the_structures_mesh_eV": 0.34, "wavenumbers_cm-1": "310 450 594", "it_and_its_neighbours_Å": "B 0.00 0.00 -0.14; Si -1.23 1.62 -0.13; Ni 0.57 -1.58 -1.39; Si -1.25 -1.64 0.20; Si 2.09 -0.02 -0.66; Ni -1.69 -0.19 -1.70; Ni 1.07 2.08 -0.27"}}, "shallow": {"formation_energy_eV": {"from": "BH3 less 3/2 H2, in the gas", "rev-vdW-DF2": -0.1, "RPBE": 0.06, "BEEF-vdW": -0.03, "r²SCAN+rVV10": -0.06, "range": "0.16 eV, of values near zero", "signs": "differ"}, "energy_over_that_on_the_face_eV": {"rev-vdW-DF2": 0.91, "RPBE": 0.86, "BEEF-vdW": 0.85, "r²SCAN+rVV10": 1.03, "range": "0.18 eV, 20% of their mean size", "signs": "agree"}, "in_rev-vdW-DF2": {"depth_Å": 0.27, "height_over_the_clean_face's_outermost_atoms_Å": -1.04, "nearest_neighbours_Å": {"Si": [2.0, 2.12, 2.16, 2.29], "Ni": [2.06, 2.22, 2.24, 2.26]}, "bader_charge_e": -0.97, "largest_move_of_a_film_atom_Å": 0.4, "strain_energy_of_the_film_without_its_guests_on_the_structures_mesh_eV": 0.64, "wavenumbers_cm-1": "303 499 567", "it_and_its_neighbours_Å": "B 0.00 0.00 -1.04; Si -1.01 1.61 -0.43; Ni 1.52 1.29 -0.54; Si -0.84 -1.74 -0.19; Si 1.63 -1.12 -0.17; Ni -2.19 -0.20 -1.34; Ni -0.54 1.08 -2.93; Ni 1.64 -0.40 -2.55; Si -0.57 -1.23 -2.89"}}, "deep": {"formation_energy_eV": {"from": "BH3 less 3/2 H2, in the gas", "rev-vdW-DF2": 0.64, "RPBE": 0.78, "BEEF-vdW": 0.66, "r²SCAN+rVV10": 0.71, "range": "0.14 eV, 20% of their mean size", "signs": "agree"}, "energy_over_that_on_the_face_eV": {"rev-vdW-DF2": 1.66, "RPBE": 1.58, "BEEF-vdW": 1.53, "r²SCAN+rVV10": 1.81, "range": "0.28 eV, 17% of their mean size", "signs": "agree"}, "in_rev-vdW-DF2": {"depth_Å": 3.35, "height_over_the_clean_face's_outermost_atoms_Å": -3.88, "nearest_neighbours_Å": {"Ni": [2.12, 2.19, 2.19, 2.21, 2.24], "Si": [2.13, 2.14, 2.16, 2.17]}, "bader_charge_e": -0.8, "largest_move_of_a_film_atom_Å": 0.32, "strain_energy_of_the_film_without_its_guests_on_the_structures_mesh_eV": 0.6, "wavenumbers_cm-1": "359 470 513", "it_and_its_neighbours_Å": "B 0.00 0.00 -3.88; Ni 0.17 -2.12 -3.96; Si -0.49 -0.76 -5.81; Si 1.87 -0.63 -3.06; Si 1.17 1.44 -4.97; Si -1.47 0.97 -2.61; Ni -1.17 1.44 -5.05; Ni -0.03 -0.64 -1.78; Ni 0.92 1.61 -2.67; Ni -2.09 -0.77 -4.10"}}}, "barriers": {"rates": "By transition-state theory for one atom, at kT/h over the highest in free energy of the top and the two states, with no tunnelling or count of equivalent paths. Only that atom vibrates, harmonically and as in rev-vdW-DF2, with modes under 50 cm⁻¹ raised to that. At a top it has the two modes across its own motion.", "°C": [200, 300, 400], "from the face to the shallow state": {"route": "PET-MAD's route has 1 saddle.", "inward": {"barrier_eV": {"rev-vdW-DF2": 0.94, "RPBE": 0.87, "BEEF-vdW": 0.88, "r²SCAN+rVV10": 1.06, "range": "0.19 eV, 20% of their mean size"}, "rev-vdW-DF2_zero_point_change_to_the_top_eV": -0.01, "rev-vdW-DF2_prefactor_at_300_°C_per_s": "5.6e+12", "log10_rate_constant_per_s": {"rev-vdW-DF2": [2.8, 4.6, 5.8], "RPBE": [3.5, 5.2, 6.3], "BEEF-vdW": [3.5, 5.1, 6.3], "r²SCAN+rVV10": [1.5, 3.5, 4.9], "range": [2.0, 1.7, 1.4]}}, "outward": {"barrier_eV": {"rev-vdW-DF2": 0.02, "RPBE": 0.01, "BEEF-vdW": 0.03, "r²SCAN+rVV10": 0.03, "range": "0.02 eV, of values near zero"}, "rev-vdW-DF2_zero_point_change_to_the_top_eV": -0.01, "rev-vdW-DF2_prefactor_at_300_°C_per_s": "5.7e+12", "log10_rate_constant_per_s": {"rev-vdW-DF2": [12.6, 12.6, 12.7], "RPBE": [12.7, 12.7, 12.7], "BEEF-vdW": [12.5, 12.6, 12.6], "r²SCAN+rVV10": [12.5, 12.6, 12.6], "range": [0.2, 0.1, 0.1]}}, "top_in_rev-vdW-DF2": {"depth_Å": -0.19, "height_over_the_clean_face's_outermost_atoms_Å": -0.66, "nearest_neighbours_Å": {"Si": [1.95, 2.0, 2.12], "Ni": [2.03, 2.27]}, "bader_charge_e": -1.2, "largest_move_of_a_film_atom_Å": 0.4, "strain_energy_of_the_film_without_its_guests_on_the_structures_mesh_eV": 0.76, "wavenumbers_cm-1": "520 699", "it_and_its_neighbours_Å": "B 0.00 0.00 -0.66; Si -0.93 1.70 -0.46; Si -0.89 -1.74 -0.24; Ni 1.53 1.34 -0.55; Si 1.75 -1.13 -0.25; Ni -2.15 -0.14 -1.36"}, "minima_on_its_two_sides_in_rev-vdW-DF2": {"outer": {"is": "on the face", "depth_Å": -1.0, "eV_against_the_top_on_the_structures_mesh": -0.17}, "inner": {"is": "shallow", "depth_Å": 0.26, "eV_against_the_top_on_the_structures_mesh": -0.03}}}, "from the shallow state to the deep state": {"route": "PET-MAD's route has 8 saddles, of which DFT tried the highest 4.", "inward": {"no_single_barrier_or_rate": "In rev-vdW-DF2 on the structures' mesh, the route passes a minimum 0.14 eV under this state, at a depth of -1.0 Å, from which it has to climb 1.25 eV. That minimum would hold the atom, and the top's height wouldn't give the time that this way takes.", "top_over_this_state_eV": {"rev-vdW-DF2": 1.11, "RPBE": 1.11, "BEEF-vdW": 1.13, "r²SCAN+rVV10": 1.22, "range": "0.11 eV, 10% of their mean size"}}, "outward": {"no_single_barrier_or_rate": "In rev-vdW-DF2 on the structures' mesh, the route passes a minimum 0.59 eV under this state, at a depth of 1.5 Å, from which it has to climb 0.58 eV. That minimum would hold the atom, and the top's height wouldn't give the time that this way takes.", "top_over_this_state_eV": {"rev-vdW-DF2": 0.37, "RPBE": 0.39, "BEEF-vdW": 0.45, "r²SCAN+rVV10": 0.44, "range": "0.08 eV, 19% of their mean size"}}, "top_in_rev-vdW-DF2": {"depth_Å": 1.91, "height_over_the_clean_face's_outermost_atoms_Å": -2.42, "nearest_neighbours_Å": {"Si": [1.99, 2.08, 2.18, 2.36], "Ni": [2.01, 2.21]}, "bader_charge_e": -0.96, "largest_move_of_a_film_atom_Å": 1.21, "strain_energy_of_the_film_without_its_guests_on_the_structures_mesh_eV": 1.89, "wavenumbers_cm-1": "385 559", "it_and_its_neighbours_Å": "B 0.00 0.00 -2.42; Si -1.11 1.56 -2.98; Ni 1.04 0.13 -0.71; Si 2.00 -0.08 -2.99; Si -1.28 -1.76 -2.41; Ni 0.43 -1.54 -3.95; Si -1.15 0.75 -0.50"}, "minima_on_its_two_sides_in_rev-vdW-DF2": {"outer": {"is": "with one of the film's atoms moved by over 1.5 Å", "depth_Å": 1.77, "eV_against_the_top_on_the_structures_mesh": -0.31}, "inner": {"is": "deep", "depth_Å": 2.41, "eV_against_the_top_on_the_structures_mesh": -0.38}}}}, "doubts": ["Some of these results are doubtful; see the notes after them."], "notes_on_the_results": {"doubts": ["The top before the deep state is mainly a motion of other atoms than the one that goes in, so its prefactors are rough."]}, "run_times": ["rev-vdW-DF2 single points on a crystal at several volumes in VASP (8 atoms): 1,259 s on 16 vCPUs (AMD EPYC).", "RPBE single points on a crystal at several volumes in VASP (8 atoms): 200 s on 16 vCPUs (AMD EPYC).", "BEEF-vdW single points on a crystal at several volumes in VASP (8 atoms): 592 s on 16 vCPUs (AMD EPYC).", "r²SCAN+rVV10 single points on a crystal at several volumes in VASP (8 atoms): 719 s on 16 vCPUs (AMD EPYC).", "a search with the learned potential PET-MAD, 6 runs (76 to 77 atoms): 24 to 6,056 s each on 16 vCPUs (AMD EPYC).", "rev-vdW-DF2 relaxation of a slab in VASP, with the learned potential PET-MAD choosing the steps, 14 runs (76 to 77 atoms): 468 to 2,594 s each on 16 vCPUs (AMD EPYC, Intel Xeon).", "rev-vdW-DF2 single point on a slab in VASP, with Bader's charges by critic2, 8 runs (76 to 77 atoms): 659 to 1,010 s each on 16 vCPUs (AMD EPYC, Intel Xeon).", "RPBE, BEEF-vdW and r²SCAN+rVV10 single points on a slab in VASP, 6 runs (76 to 77 atoms): 2,720 to 3,671 s each on 16 vCPUs (AMD EPYC, Intel Xeon).", "rev-vdW-DF2 test for spin in VASP (76 atoms): 4,757 s on 16 vCPUs (AMD EPYC).", "rev-vdW-DF2 test for spin, force constants of a guest, and single point without it in VASP, 5 runs (77 atoms): 3,051 to 7,106 s each on 16 vCPUs (AMD EPYC, Intel Xeon).", "rev-vdW-DF2 search for a saddle in VASP, with the learned potential PET-MAD choosing the steps, 5 runs (77 atoms): 843 to 1,711 s each on 16 vCPUs (AMD EPYC, Intel Xeon).", "rev-vdW-DF2 relaxations from a saddle's two sides in VASP, with the learned potential PET-MAD choosing the steps, 2 runs (77 atoms): 1,048 to 1,976 s each on 16 vCPUs (AMD EPYC, Intel Xeon).", "rev-vdW-DF2 band between two minima in VASP, with the learned potential PET-MAD choosing the steps (77 atoms): 8,613 s on 32 vCPUs (AMD EPYC).", "rev-vdW-DF2 relaxation of a molecule, and its single points in four functionals, in VASP, 2 runs (2 to 4 atoms): 132 to 462 s each on 16 vCPUs (AMD EPYC)."]}